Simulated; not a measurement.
{"compound": "Ti2(OiPr)4Cl4", "formula": "C12H28Cl4O4Ti2", "g_per_mol": 473.9, "ligands_with_charges_guessed_from_their_bond_lengths": {"OiPr": "CC(C)[O-], bound 2 by 1 O, 2 by 1 O to 2 metal atoms", "Cl": "[Cl-], bound by 1 Cl"}, "crystal": "The start is a measured structure (at 173 K, Timothy J. Boyle et al., 2008, doi:10.1021/ic801249b; COD 4306432). As it's used here, it's in P2_1/c and is made of molecules, with 2 C12H28Cl4O4Ti2 in a primitive cell.", "method": "Plane-wave PAW DFT in VASP 6.6.1, at 520 eV, without spin–orbit coupling. rev-vdW-DF2 relaxed the crystal, with its cell and in its starting symmetry unless a mode at Γ proved clearly unstable, and the free molecule. r²SCAN-D4, r²SCAN+rVV10 and, in all but the dearest crystals, PBE0-D4 are single points on those structures. The compound is taken to stay this crystal and to evaporate whole: melting, other crystal forms, the loss of a ligand and decomposition weren't calculated, so a value doesn't show that it can be sublimed. Each molecule is in a cube that keeps it over 9 Å from its images, with a dipole correction. The crystal's k-mesh is 2×2×1 for its energies, in a primitive cell of 7.9×8.8×15.5 Å. PBE0's exact exchange is cut off at 7 Å in both phases. No other size of molecule was tried in the vapour. Every method shares rev-vdW-DF2's harmonic vibrations. The crystal has no thermal expansion or disorder, which overstates the entropy of sublimation and the pressure. The gas is ideal, with one conformer and any mirror image. Above its melting point the real pressure is the liquid's, which is lower. The vibrations come from finite differences, of 0.007 Å in the gas and 0.015 Å in the crystal, in a cell of 200 atoms at one k-point, with Phonopy and no dipole–dipole correction. Imaginary modes count as real, and none as under 8 cm⁻¹. By our own approximation, each group that can turn has a weak further spring, so that its entropy tends to a free rotor's and doesn't grow without limit.", "known_errors": ["In a check against measurements, rev-vdW-DF2 met our marks for enthalpies and temperatures, but missed our mark for changes between like compounds. They're mostly halides, carbonyls, cyclopentadienyls and β-diketonates, with no amide or alkoxide. Some vibrations, single points and gases' shapes were redone after its first scores.", "On 69 measured crystals the enthalpy's mean error was 13% in rev-vdW-DF2, 13% in r²SCAN-D4, 19% in r²SCAN+rVV10 and 11% in PBE0-D4, with biases of +8%, +3%, +17% and +3%. Part of that is the measurements', as two of one compound differ by 13% on average, in the 39 that have several. In rev-vdW-DF2 the change between 92 like pairs was off by 14 kJ/mol (81% of its mean size), with the right sign in 40 of the 53 changes of 10 kJ/mol or more.", "On 29, the kelvins at which a measured pressure is reached were off by 8%, 12%, 8% and 12%, in that order of methods, and the pressures by a mean 1.0, 1.6, 1.0 and 1.7 powers of ten. For the 16 metal-organics, hypothetical packings included, log10 of the calculated pressure over the measured one averaged +1.2, +1.9, +0.1 and +2.4, and 9 M(acac)3's entropies of sublimation were 12 to 20% too high, which r²SCAN+rVV10's high enthalpies offset.", "Hypothetical packings were off by 24% in 25 enthalpies and 15% in 6 temperatures, in rev-vdW-DF2. The worst temperature, ZrBr4's, was off by -44%.", "A second DFT program, our DFT code, repeated 44 early crystals' static energies on the same structures. It differed by a mean 1.5% in r²SCAN+rVV10, but was always lower in rev-vdW-DF2: by 4 to 7% for compounds with carbon, and by up to 18% for halides.", "In small crystals, 680 eV (six tested) or finer grids (five) moved the static energies by 0.6% at most. Another 3 Å on the least vacuum and the mesh's least repeat (eleven) moved them by up to 0.3%, or 2% in SbI3. A larger cell for the vibrations moved six crystals' entropies by up to 1.6%, and their lowest optical modes by up to 7%, but in 39 whose first cell had forces of over 0.04 eV/Å it moved the entropy by up to 6%, and in 17 of those a low mode by 10 to 58%. ", "For a random 30 early molecules of over 35 atoms, a longer search of the gas's shapes, from another seed, gained at most 0.6 kJ/mol (0.3% of the static energy). "], "spin": {"net_unpaired_electrons": "0", "about": "No other spin of the crystal's own molecule was calculated. The monomer's spin was chosen separately."}, "sublimation": [{"change": "Ti2(OiPr)4Cl4, crystal → Ti2(OiPr)4Cl4, gas", "static_energy_kJ_per_mol": {"rev-vdW-DF2": 140.8, "r²SCAN-D4": 120.9, "r²SCAN+rVV10": 142.4, "PBE0-D4": 117.6, "range": "24.8 kJ/mol, 19% of their mean size"}, "enthalpy_at_298_K_kJ_per_mol": {"rev-vdW-DF2": 136.9, "r²SCAN-D4": 116.9, "r²SCAN+rVV10": 138.5, "PBE0-D4": 113.7, "range": "24.8 kJ/mol, 20% of their mean size"}, "entropy_at_298_K_and_1_bar_J_per_mol_K": 257, "zero_point_change_kJ_per_mol": -3.0}, {"change": "1/2 Ti2(OiPr)4Cl4, crystal → TiC6Cl2H14O2 (the monomer), gas", "static_energy_kJ_per_mol": {"rev-vdW-DF2": 109.3, "r²SCAN-D4": 102.8, "r²SCAN+rVV10": 119.9, "PBE0-D4": 91.9, "range": "28.0 kJ/mol, 26% of their mean size"}, "enthalpy_at_298_K_kJ_per_mol": {"rev-vdW-DF2": 104.1, "r²SCAN-D4": 97.6, "r²SCAN+rVV10": 114.7, "PBE0-D4": 86.7, "range": "28.0 kJ/mol, 28% of their mean size"}, "entropy_at_298_K_and_1_bar_J_per_mol_K": 281, "zero_point_change_kJ_per_mol": -5.4}], "vapour_pressure_over_the_crystal": {"°C": [-25, 25, 75], "log10_Pa": {"r²SCAN-D4": [-0.9, 2.6, 5.0], "r²SCAN+rVV10": [-4.5, -0.4, 2.4], "PBE0-D4": [4.5, 6.6]}, "K_at_which_it_is_133_Pa_(1_Torr)": {"rev-vdW-DF2": 310, "r²SCAN-D4": 291, "r²SCAN+rVV10": 342, "PBE0-D4": 259, "range": "83 K, 28% of their mean size"}, "share_of_the_molecules_there": {"Ti2(OiPr)4Cl4": {"rev-vdW-DF2": 1.8e-07, "r²SCAN-D4": 2.1e-05, "r²SCAN+rVV10": 1.4e-05, "PBE0-D4": 2.2e-07}, "TiC6Cl2H14O2 (the monomer)": {"rev-vdW-DF2": 1.0, "r²SCAN-D4": 1.0, "r²SCAN+rVV10": 1.0, "PBE0-D4": 1.0}}}, "parts_of_the_first_static_energy_kJ_per_mol": {"parting_the_rigid_molecules_in_rev-vdW-DF2": 143.8, "their_relaxing_in_the_gas_in_rev-vdW-DF2": -3.0, "the_D4_term_of_r²SCAN-D4": 75.5, "the_D4_term_of_PBE0-D4": 123.4}, "in_rev-vdW-DF2": {"mean_bonds_Å": {"measured": {"Ti–Cl": 2.258, "Ti–O": 1.918, "Ti to Ti (bridged, and perhaps no bond)": 3.218}, "relaxed_crystal": {"Ti–Cl": 2.27, "Ti–O": 1.936, "Ti to Ti (bridged, and perhaps no bond)": 3.227}, "gas": {"Ti–Cl": 2.256, "Ti–O": 1.941, "Ti to Ti (bridged, and perhaps no bond)": 3.25}}, "crystal": {"density_g_per_cm3": 1.471, "short_contacts_between_molecules_Å": {"H···H": 2.17, "C···H": 2.8, "Cl···H": 2.85}, "lowest_optical_modes_at_Γ_cm-1": "24 28 35 37 39 43 46 48 49 50 56 58", "space_group": "P2_1/c", "hall_symbol": "-P 2ybc", "cell_Å_and_degrees": [8.777, 7.888, 15.458, 90.0, 91.18, 90.0], "fractional_sites": "Ti 0.1684 0.5586 0.5314; Cl 0.2714 0.6711 0.4106; Cl 0.2732 0.3158 0.5842; O 0.2569 0.6966 0.6058; O 0.9629 0.6023 0.5563; C 0.4636 0.8906 0.5927; C 0.4559 0.6714 0.7137; C 0.9228 0.8960 0.6013; C 0.9413 0.6557 0.7115; C 0.3661 0.7927 0.6556; C 0.8912 0.7111 0.6212; H 0.3922 0.9740 0.5518; H 0.5247 0.8021 0.5506; H 0.5470 0.9701 0.6280; H 0.3780 0.5985 0.7543; H 0.5341 0.7432 0.7567; H 0.5219 0.5820 0.6745; H 0.0450 0.9255 0.6083; H 0.8604 0.9772 0.6465; H 0.8838 0.9277 0.5352; H 0.9209 0.5191 0.7200; H 0.8752 0.7250 0.7601; H 0.0630 0.6823 0.7237; H 0.2998 0.8815 0.6957; H 0.7681 0.6863 0.6125"}, "gas": {"Ti2(OiPr)4Cl4": {"search": "The learned potential OrbMol-v2 relaxed 40 shaken starts, with any groups turned, and no other isomer tried. DFT relaxed the shape that it has in the crystal's start, and the potential's lowest. They ended within 0.3 kJ/mol.", "ligand_atoms_at_bonding_distance": "Ti has 2 Cl and 3 O (×2)", "dipole_D": 0.0, "symmetry_within_0.3_Å": {"symmetry_number": 2}, "lowest_modes_cm-1": "13 17 29 33 40 41 46 51 63 72 81 90", "structure_Å": "Ti -1.379 0.554 0.658; Ti 1.379 -0.554 -0.658; Cl -2.835 -1.157 0.448; Cl -1.862 2.417 -0.520; Cl 1.862 -2.417 0.520; Cl 2.835 1.157 -0.448; O -1.956 1.133 2.218; O 1.956 -1.133 -2.218; O 0.422 0.192 1.133; O -0.422 -0.192 -1.133; C -3.805 0.667 3.673; C -3.158 3.044 3.030; C 3.805 -0.667 -3.673; C 3.158 -3.044 -3.030; C 0.546 -0.584 3.447; C 1.195 1.802 2.801; C -0.546 0.584 -3.447; C -1.195 -1.802 -2.801; C -2.675 1.633 3.342; C 2.675 -1.633 -3.342; C 1.148 0.336 2.397; C -1.148 -0.336 -2.397; H -3.415 -0.344 3.858; H -4.520 0.615 2.838; H -4.336 1.010 4.574; H -2.315 3.697 2.763; H -3.667 3.467 3.909; H -3.863 3.028 2.185; H 3.415 0.344 -3.858; H 4.520 -0.615 -2.838; H 4.336 -1.010 -4.574; H 3.667 -3.467 -3.909; H 3.863 -3.028 -2.185; H 2.315 -3.697 -2.763; H 0.522 -1.620 3.081; H -0.476 -0.273 3.708; H 1.163 -0.552 4.359; H 1.835 1.915 3.691; H 0.191 2.179 3.045; H 1.619 2.410 1.990; H 0.476 0.273 -3.708; H -1.163 0.552 -4.359; H -0.522 1.620 -3.081; H -1.619 -2.410 -1.990; H -1.835 -1.915 -3.691; H -0.191 -2.179 -3.045; H -1.956 1.666 4.184; H 1.956 -1.666 -4.184; H 2.172 -0.004 2.169; H -2.172 0.004 -2.169"}, "TiC6Cl2H14O2 (the monomer)": {"search": "The learned potential OrbMol-v2 relaxed 40 shaken starts, with its groups turned and its ligands swung about the metal. DFT relaxed the shape that it has in the crystal's start, and the potential's lowest. They ended within 0.3 kJ/mol.", "net_unpaired_electrons": 0, "ligand_atoms_at_bonding_distance": "Ti has 2 Cl and 2 O", "dipole_D": 5.25, "symmetry_within_0.3_Å": {"symmetry_number": 1}, "lowest_modes_cm-1": "7 9 19 23 34 50 103 137 138 178 202 217", "structure_Å": "Ti -0.539 0.128 0.298; Cl -1.666 -1.489 1.346; Cl -0.716 2.079 1.368; O 1.159 -0.321 0.242; O -1.144 0.301 -1.364; C 2.659 -1.956 1.154; C 3.268 0.511 1.029; C -0.418 -1.198 -3.111; C 0.242 1.256 -3.093; C 2.542 -0.655 0.373; C -0.830 0.226 -2.760; H 2.092 -2.759 0.663; H 2.266 -1.823 2.174; H 3.714 -2.262 1.221; H 3.130 1.434 0.449; H 4.345 0.295 1.095; H 2.879 0.676 2.046; H 0.513 -1.464 -2.585; H -0.245 -1.289 -4.194; H -1.202 -1.911 -2.821; H -0.080 2.263 -2.791; H 0.441 1.263 -4.175; H 1.179 1.013 -2.567; H 2.925 -0.802 -0.655; H -1.766 0.482 -3.290"}}}, "doubts": ["Some of these results are doubtful; see the notes after them."], "notes_on_the_results": {"doubts": ["Free TiC6Cl2H14O2 (the monomer) has 2 modes under 15 cm⁻¹ in size. Unless it's only a group's turning, such a mode swings too far in the harmonic model, and each may overstate the pressure two to four times."]}, "run_times": ["r²SCAN single point on a molecule, to choose its spin, in VASP, 2 runs (25 to 50 atoms): 51 to 121 s each on 16 vCPUs (AMD EPYC, Intel Xeon).", "rev-vdW-DF2 relaxation of a crystal and its cell in VASP (100 atoms): 507 s on 16 vCPUs (Intel Xeon).", "rev-vdW-DF2 force constants of a crystal by finite differences in VASP, 4 runs (200 atoms): 3,751 to 5,273 s each on 16 vCPUs (AMD EPYC).", "phonons and free energies from the force constants, in Phonopy (100 atoms): 3 s on 4 vCPUs (Intel Xeon).", "single points on a crystal, up to r²SCAN+rVV10, in VASP (100 atoms): 316 s on 16 vCPUs (AMD EPYC).", "single points on a crystal, up to PBE0, in VASP (100 atoms): 1,024 s on 16 vCPUs (AMD EPYC).", "rev-vdW-DF2 single point on a molecule in its crystal's shape, in VASP (50 atoms): 224 s on 16 vCPUs (AMD EPYC).", "a search of a molecule's shapes, with the learned potential OrbMol-v2, 3 runs (25 to 50 atoms): 38 to 260 s each on 8 vCPUs (AMD EPYC, Intel Xeon).", "rev-vdW-DF2 relaxation of a molecule in VASP, 4 runs (25 to 50 atoms): 435 to 1,097 s each on 16 vCPUs (AMD EPYC).", "rev-vdW-DF2 force constants of a molecule by finite differences in VASP, 6 runs (25 to 50 atoms): 1,585 to 3,582 s each on 16 vCPUs (AMD EPYC, Intel Xeon).", "single points on a molecule, up to r²SCAN+rVV10, in VASP, 2 runs (25 to 50 atoms): 329 to 1,093 s each on 16 vCPUs (AMD EPYC).", "single points on a molecule, up to PBE0, in VASP, 2 runs (25 to 50 atoms): 206 to 1,055 s each on 16 vCPUs (AMD EPYC, Intel Xeon)."]}